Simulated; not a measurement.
{"formula": "Rb6SeI2Br2", "space_group": "C2/m", "property": "orbital make-up of the electronic states", "method": {"name": "r²SCAN+rVV10, with Löwdin's projections of the states", "program": "our DFT code", "known_error": "In our tests on 61 crystals, our DFT code and VASP agreed within 0.05 eV on a centre and 1 point on a share nine times in ten, but another choice of orbitals often changes a share by 10 to 60% of itself, and typically moves a centre by 0.1 eV, or by 0.3 for an early metal's d and 0.7 for a metal's p."}, "notes": ["Our DFT code projects the states on free atoms' orbitals, made orthogonal by Löwdin's method, and our own script averages over energy, so counts and shares are approximate.", "A shell's centre is the mean energy of the middle 80% of its filled states, over all its element's atoms, and its marks are the means around their 10% and 90% points. Its count includes its share of the bonds, so a formally empty shell has one too.", "Energies are from the valence-band top, and states are counted down to −17 eV. A shell may have gaps between its marks, so its centre is a mean and needn't be a level. Weight in a distant band can pull a mark far out, and the centre too.", "The shares of the highest filled and the lowest empty state are means over any states that are degenerate with them. Those within 0.3 eV can differ, since a flatter band nearby can outweigh that state.", "These states are calculated without spin–orbit coupling, which would split Br 4p, I 5p, Rb 4p and Se 4p.", "The remaining notes are on the crystal's structure and ground state.", "The gap in r²SCAN+rVV10 is typically 20 to 30% too narrow, by our tests."], "caution": "Some of these results are doubtful; see the notes after them.", "structure": {"cell": {"a": 8.683, "b": 14.879, "c": 8.826, "beta": 109.42}, "sites": [["Rb", "4i", 0.2316, 0, 0.7762], ["Rb", "8j", 0.2238, 0.168, 0.2108], ["Se", "2a", 0, 0, 0], ["I", "4h", 0, 0.1763, 0.5], ["Br", "4g", 0, 0.3419, 0]], "relaxed_in": "r²SCAN+rVV10", "starting_structure": "a calculated one from the Alexandria database"}, "values": {"filled_shells": {"Rb 4p": {"electrons_per_atom": 6.0, "centre_eV": -11.02, "lower_mark_eV": -11.2, "upper_mark_eV": -10.9}, "Se 4p": {"electrons_per_atom": 5.4, "centre_eV": -0.07, "lower_mark_eV": -0.1, "upper_mark_eV": 0.0}, "I 5p": {"electrons_per_atom": 5.7, "centre_eV": -2.21, "lower_mark_eV": -2.5, "upper_mark_eV": -2.0}, "Br 4p": {"electrons_per_atom": 5.8, "centre_eV": -2.76, "lower_mark_eV": -2.9, "upper_mark_eV": -2.5}}, "shares_within_0.3_eV_of_the_valence_band_top_percent": {"Se 4p": 89, "I 5p": 1, "Br 4p": 1, "the rest": 9}, "shares_within_0.3_eV_of_the_conduction_band_bottom_percent": {"Se 4p": 2, "I 5p": 1, "Br 4p": 1, "the rest": 97}, "shares_of_the_highest_filled_state_percent": {"Se 4p": 90, "I 5p": 2, "the rest": 8}, "shares_of_the_lowest_empty_state_percent": {"the rest": 100}}, "ground_state": {"method": "r²SCAN+rVV10", "program": "our DFT code", "energy_above_hull_meV_per_atom": 59, "magnetic_order": "none"}, "notes_on_the_results": {"notes": ["The highest energy at which Rb 4p holds most of the states is −10.81 eV, and the next band begins 1.05 eV above that.", "The rest of the states lies in shells that aren't named, such as most elements' outer s, or in no orbital, as between the atoms. At the conduction-band bottom it is so large that the named shells are a poor description. Most metals' empty p shells aren't projected on, so their neighbours' counts and shares take in part of that weight."]}, "run_times": {"this_property": ["Our DFT code, r²SCAN+rVV10 single point with density of states (11 atoms, 48 k-points, 448-point k-mesh for the density of states): 57 s on 16 vCPUs (Intel Xeon)."]}}